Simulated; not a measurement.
{"formula": "Co3Pt", "space_group": "I4/mmm", "property": "optical response and colour of a metal", "method": {"name": "r²SCAN", "program": "dft", "known_error": "In our tests on 21 metals, its reflectance near 633 nm missed the measured one by 4 percentage points in the median, but by 19 to 28 in copper, TiN and AuAl₂, and in an earlier test by 38 in VN."}, "notes": ["The spectrum is that of independent particles, without local fields or spin–orbit coupling. The free electrons' damping isn't calculated, but taken as 0.1 eV. The transitions between bands are smeared by 0.1 eV, and their lifetimes, which would smooth peaks and dips, are left out.", "A reflectance is a flat surface's at normal incidence, and the colour is that of its mirror reflection in daylight. They and ε are means over polarisations. The film is free-standing and has that mean ε, and the sunlight is AM1.5G. The sphere is far smaller than the wavelength, and a value for a range is a mean over photon energy.", "These are the figures of the magnetic order that is given, and can change much with that order. The plasma energy and colour can be far off if the moments are false.", "The lowest plasmon is taken as the first energy at which ε₁ rises through zero with an ε₂ under 2, or under 5 if that zero is sharp.", "The remaining notes are on the crystal's structure and ground state.", "r²SCAN puts the magnetic metals Cr, Fe and Co too low in energy beside many of their compounds, so one that has been made can seem unstable, most of all where that element is among its competing phases.", "r²SCAN can give a metal moments that are too large, or that the real one lacks, and can choose the wrong order."], "caution": "The crystal's structure or ground state is in some doubt; see the notes after the results.", "structure": {"cell": {"a": 3.665, "c": 14.466}, "sites": [["Co", "4c", 0, 0.5, 0], ["Co", "4d", 0, 0.5, 0.25], ["Co", "4e", 0, 0, 0.1245], ["Pt", "4e", 0, 0, 0.3746]], "relaxed_in": "r²SCAN", "starting_structure": "a calculated one from the Alexandria database"}, "values": {"unscreened_plasma_energy_of_free_electrons_eV": 6.05, "polarisation_of_plasmon_and_onset": "none, as they are those of the mean ε", "lowest_plasmon_eV": null, "interband_onset_eV": null, "reflectance_percent": {"450 nm": 62, "550 nm": 62, "633 nm": 65, "650 nm": 66}, "permittivity_at_633_nm": {"ε1": -9.7, "ε2": 22}, "interband_ε2": {"0.5 eV": 107, "0.75 eV": 61, "1 eV": 42, "1.25 eV": 30, "1.5 eV": 27, "2 eV": 21, "3 eV": 16, "5 eV": 6.7}, "plasmonic_quality_−ε1/ε2_at_633_nm": 0.44, "colour_CIELAB": {"L*": 83, "a*": 2, "b*": 0, "C*": 2}, "sunlight_absorbed_by_an_opaque_piece_percent": 29, "daylight_through_a_10_nm_film_percent": 20, "width_of_hyperbolic_range_eV": 0.0, "absorption_of_a_small_sphere_in_water_um2_per_um3": {"400 to 700 nm": 13, "700 to 1350 nm": 3.6}, "mean_interband_ε2_from_800_to_2500_nm": 48}, "ground_state": {"method": "r²SCAN", "program": "dft", "energy_above_hull_meV_per_atom": 45, "magnetic_order": "ferromagnetic"}, "notes_on_the_results": {"notes": ["The free electrons' plasma energy is 6.05 eV (6.1 across c and 6.0 along c). The mean ε₁ first rises through zero at 10.26 eV, but with an ε₂ of 2.5 that is too damped to count as a plasmon. With such a loss a zero counts only if its width is under a fifth of its energy, and this one's width is 8.54 eV. The mean ε has no plasmon up to 24 eV.", "The mean ε₂ of the transitions between bands is already over 1 at 0.3 eV, the lowest energy that is looked at, so no onset is given.", "The absorption of a small sphere of it in water has no strong, clear peak between 0.5 and 5 eV, but rises to 78 μm² per μm³ by 5 eV. The sphere's plasmon needs ε₁ near −3.5 and a small ε₂.", "The remaining notes are on the crystal's structure and ground state.", "The crystal lies 45 meV per atom above another structure of this formula, one from the Materials Project in space group P6_3/mmc."]}, "run_times": {"this_property": ["r²SCAN single point with independent-particle optics (8 atoms, 1,125 k-points, 149 bands, k·p interpolation between the k-points, spin-polarised): 5.9 min on 4 vCPUs (AMD EPYC)."]}}